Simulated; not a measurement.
{"formula": "Zr3CoCu2", "space_group": "Cmmm", "property": "optical response and colour of a metal", "method": {"name": "r²SCAN", "program": "dft", "known_error": "In our tests on 21 metals, its reflectance near 633 nm missed the measured one by 4 percentage points in the median, but by 19 to 28 in copper, TiN and AuAl₂, and in an earlier test by 38 in VN."}, "notes": ["The spectrum is that of independent particles, without local fields or spin–orbit coupling. The free electrons' damping isn't calculated, but taken as 0.1 eV. The transitions between bands are smeared by 0.1 eV, and their lifetimes, which would smooth peaks and dips, are left out.", "A reflectance is a flat surface's at normal incidence, and the colour is that of its mirror reflection in daylight. They and ε are means over polarisations. The film is free-standing and has that mean ε, and the sunlight is AM1.5G. The sphere is far smaller than the wavelength, and a value for a range is a mean over photon energy. The dip is the lowest clear local minimum from 390 to 750 nm, and its place is only rough.", "r²SCAN puts the filled d bands of Cu too high, so any transitions from them begin too low, in a true metal by some tenths of an eV. These are the figures of the magnetic order that is given, and can change much with that order. The plasma energy and colour can be far off if the moments are false.", "The lowest plasmon is taken as the first energy at which ε₁ rises through zero with an ε₂ under 2, or under 5 if that zero is sharp. The strongest peak of energy loss can lie far higher. Over 8 eV ε₁ often grazes zero, so the plasmon can be many eV wide, and another zero could have counted. Its energy hasn't been tested against measurement.", "The remaining notes are on the crystal's structure and ground state.", "r²SCAN puts the magnetic metals Cr, Fe and Co too low in energy beside many of their compounds, so one that has been made can seem unstable, most of all where that element is among its competing phases.", "r²SCAN can give a metal moments that are too large, or that the real one lacks, and can choose the wrong order."], "structure": {"cell": {"a": 4.612, "b": 13.746, "c": 3.235}, "sites": [["Zr", "2a", 0, 0, 0], ["Zr", "4i", 0, 0.3373, 0], ["Co", "2c", 0.5, 0, 0.5], ["Cu", "4j", 0, 0.1705, 0.5]], "relaxed_in": "r²SCAN", "starting_structure": "a calculated one from the Alexandria database"}, "values": {"unscreened_plasma_energy_of_free_electrons_eV": 4.25, "least_unscreened_plasma_energy_over_polarisations_eV": 4.0, "polarisation_of_plasmon_and_onset": "along c", "lowest_plasmon_eV": 14.32, "interband_onset_eV": null, "reflectance_percent": {"450 nm": 42, "550 nm": 47, "633 nm": 51, "650 nm": 52}, "permittivity_at_633_nm": {"ε1": -1.2, "ε2": 15}, "dip_in_reflectance": {"wavelength_nm": 430, "reflectance_percent": 41}, "interband_ε2": {"0.5 eV": 50, "0.75 eV": 44, "1 eV": 34, "1.25 eV": 23, "1.5 eV": 19, "2 eV": 14, "3 eV": 12, "5 eV": 9.8}, "plasmonic_quality_−ε1/ε2_at_633_nm": 0.08, "colour_CIELAB": {"L*": 74, "a*": 0, "b*": 5, "C*": 5}, "sunlight_absorbed_by_an_opaque_piece_percent": 44, "daylight_through_a_10_nm_film_percent": 31, "width_of_hyperbolic_range_eV": 0.0, "absorption_of_a_small_sphere_in_water_um2_per_um3": {"400 to 700 nm": 17, "700 to 1350 nm": 6.3}, "mean_interband_ε2_from_800_to_2500_nm": 33}, "ground_state": {"method": "r²SCAN", "program": "dft", "energy_above_hull_meV_per_atom": 39, "magnetic_order": "ferrimagnetic"}, "notes_on_the_results": {"notes": ["The free electrons' plasma energy is 4.25 eV (4.3 along a, 4.0 along b and 4.5 along c). The plasmon is given for light polarised along c, where the crystal conducts best. That polarisation's ε₁ first rises through zero at 2.05 eV, but with an ε₂ of 13 that is too damped to count as a plasmon. The lowest zero that is sharp, or has little loss, is the plasmon at 14.32 eV.", "For light polarised along c, the ε₂ of the transitions between bands is already over 1 at 0.3 eV, the lowest energy that is looked at, so no onset is given. A clear window, in which it stays under 1 just above the plasmon, is looked for only where the plasmon lies under 5 eV.", "The absorption of a small sphere of it in water has no strong, clear peak between 0.5 and 5 eV, but rises to 53 μm² per μm³ by 5 eV. The sphere's plasmon needs ε₁ near −3.5 and a small ε₂.", "From 4.10 eV to 4.45 eV, ε₁ is negative for one polarisation and positive for another, and that is the widest of several such stretches. But to count as hyperbolic it has to be larger in size than ε₂ in both, and no such range is 0.05 eV wide. Within that stretch it comes nearest at 4.38 eV, where ε is −0.20 + 12i along a, −0.25 + 12i along b and 0.24 + 11i along c."]}, "run_times": {"this_property": ["r²SCAN single point with independent-particle optics (6 atoms, 864 k-points, 432-point k-mesh for the optics, 99 bands, k·p interpolation between the k-points, spin-polarised): 1.8 min on 4 vCPUs (AMD EPYC)."]}}